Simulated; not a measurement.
{"formula": "C15H15N3O3S", "space_group": "P-1", "property": "orbital make-up of the electronic states", "method": {"name": "r²SCAN+rVV10, with Löwdin's projections of the states", "program": "our DFT code", "known_error": "In our tests on 61 crystals, our DFT code and VASP agreed within 0.05 eV on a centre and 1 point on a share nine times in ten, but another choice of orbitals often changes a share by 10 to 60% of itself, and typically moves a centre by 0.1 eV, or by 0.3 for an early metal's d and 0.7 for a metal's p."}, "notes": ["Our DFT code projects the states on free atoms' orbitals, made orthogonal by Löwdin's method, and our own script averages over energy, so counts and shares are approximate.", "A shell's centre is the mean energy of the middle 80% of its filled states, over all its element's atoms, and its marks are the means around their 10% and 90% points. Its count includes its share of the bonds, so a formally empty shell has one too.", "Energies are from the valence-band top, and states are counted down to −12 eV. A shell may have gaps between its marks, so its centre is a mean and needn't be a level. Weight in a distant band can pull a mark far out, and the centre too.", "The shares of the highest filled and the lowest empty state are means over any states that are degenerate with them. Those within 0.3 eV can differ, since a flatter band nearby can outweigh that state.", "The rest of the states lies in shells that aren't named, such as most elements' outer s, or in no orbital, as between the atoms.", "The remaining notes are on the crystal's structure and ground state.", "In a crystal of molecules, the gap in r²SCAN+rVV10 was typically 35 to 45% narrower than by G₀W₀ in our tests."], "caution": "Some of these results are doubtful; see the notes after them.", "values": {"filled_shells": {"C 2p": {"electrons_per_atom": 2.8, "centre_eV": -4.69, "lower_mark_eV": -9.3, "upper_mark_eV": -0.9}, "H 1s": {"electrons_per_atom": 0.6, "centre_eV": -5.91, "lower_mark_eV": -9.9, "upper_mark_eV": -3.0}, "O 2p": {"electrons_per_atom": 4.7, "centre_eV": -3.01, "lower_mark_eV": -6.7, "upper_mark_eV": -0.6}, "N 2p": {"electrons_per_atom": 4.0, "centre_eV": -4.49, "lower_mark_eV": -9.8, "upper_mark_eV": -0.4}, "S 3p": {"electrons_per_atom": 1.9, "centre_eV": -7.15, "lower_mark_eV": -10.7, "upper_mark_eV": -4.4}}, "shares_within_0.3_eV_of_the_valence_band_top_percent": {"C 2p": 61, "N 2p": 28, "O 2p": 9, "the rest": 1}, "shares_within_0.3_eV_of_the_conduction_band_bottom_percent": {"C 2p": 81, "O 2p": 10, "N 2p": 3, "S 3p": 1, "H 1s": 1, "the rest": 5}, "shares_of_the_highest_filled_state_percent": {"C 2p": 64, "N 2p": 25, "O 2p": 9, "the rest": 1}, "shares_of_the_lowest_empty_state_percent": {"C 2p": 81, "O 2p": 10, "N 2p": 2, "H 1s": 1, "the rest": 5}}, "structure": {"cell": {"a": 8.477, "b": 8.91, "c": 10.444, "alpha": 74.4, "beta": 83.21, "gamma": 69.2}, "sites": [["C", "2i", 0.0226, 0.3062, 0.4653], ["C", "2i", 0.0206, 0.0917, 0.7901], ["C", "2i", 0.0524, 0.3414, 0.8269], ["C", "2i", 0.091, 0.1393, 0.3066], ["C", "2i", 0.0743, 0.8614, 0.6867], ["C", "2i", 0.1068, 0.1685, 0.8562], ["C", "2i", 0.1396, 0.2197, 0.383], ["C", "2i", 0.1299, 0.4205, 0.8835], ["C", "2i", 0.1442, 0.686, 0.5308], ["C", "2i", 0.1926, 0.7717, 0.6039], ["C", "2i", 0.2379, 0.0755, 0.9447], ["C", "2i", 0.2586, 0.3277, 0.9731], ["C", "2i", 0.3117, 0.1558, 0.0038], ["C", "2i", 0.4631, 0.7653, 0.4171], ["C", "2i", 0.4894, 0.4404, 0.2038], ["H", "2i", 0.0499, 0.5873, 0.2412], ["H", "2i", 0.0609, 0.3672, 0.5267], ["H", "2i", 0.089, 0.5545, 0.8591], ["H", "2i", 0.1793, 0.0777, 0.2385], ["H", "2i", 0.2695, 0.2151, 0.3769], ["H", "2i", 0.2448, 0.9054, 0.7814], ["H", "2i", 0.2357, 0.616, 0.4682], ["H", "2i", 0.2792, 0.9411, 0.9704], ["H", "2i", 0.2945, 0.6633, 0.1878], ["H", "2i", 0.3167, 0.3894, 0.0194], ["H", "2i", 0.3892, 0.6149, 0.0376], ["H", "2i", 0.4106, 0.084, 0.075], ["H", "2i", 0.3652, 0.8654, 0.3563], ["H", "2i", 0.4181, 0.2098, 0.5982], ["H", "2i", 0.4781, 0.6462, 0.3987], ["O", "2i", 0.1285, 0.84, 0.2412], ["O", "2i", 0.4031, 0.6574, 0.8558], ["O", "2i", 0.4146, 0.9139, 0.612], ["N", "2i", 0.1201, 0.9456, 0.7626], ["N", "2i", 0.3837, 0.5857, 0.1393], ["N", "2i", 0.4702, 0.4068, 0.3415], ["S", "2i", 0.4068, 0.7651, 0.5851]], "relaxed_in": "r²SCAN+rVV10", "starting_structure": "a measured one from the Crystallography Open Database"}, "ground_state": {"method": "r²SCAN+rVV10", "program": "our DFT code", "energy_above_hull_meV_per_atom": 220, "magnetic_order": "none"}, "notes_on_the_results": {"notes": ["What a shell has below the lowest energy that is counted, as in the 2s bands of N, O and F, is left out, so its count can be short. That limit may run through a band here, so the marks and centres of S 3p may depend on it.", "The remaining notes are on the crystal's structure and ground state.", "Its volume ends 6% smaller than in the measured structure from which it began. The calculation leaves out thermal and zero-point expansion."]}, "run_times": {"this_property": ["Our DFT code, r²SCAN+rVV10 single point with density of states (74 atoms, 36 k-points, 294-point k-mesh for the density of states): 2.4 min on 16 vCPUs (AMD EPYC)."]}}